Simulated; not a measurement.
{"formula": "LaMn2GeN", "space_group": "Cmcm", "property": "relaxed structure and formation energy", "method": {"name": "r²SCAN", "program": "dft", "known_error": "On compounds other than oxides and halides in our tests, it missed measured formation enthalpies by 0.06 eV per atom and volumes by 1.6% on average. Its competing phases and elements may have used one too. Put on one zero, their energies agreed within 0.13 meV per atom in nine of ten, but about one magnetic run in fifty ended in another state."}, "notes": ["A learned potential took the relaxation's first steps, and DFT finished it. No distortion of lower symmetry was looked for, except any that an order of spins or orbitals brings, so the crystal may be unstable against one.", "The hull is built from a list of measured and predicted phases of these elements, in the same method. Most of those were relaxed by a learned potential and then loosely by DFT, which in a few left the potential's cell as it was.", "In our tests the cohesive energies of 22 transition metals missed by 0.4 eV per atom on average, and a compound carries its elements' errors in proportion.", "Our list of phases has no other structure of this formula, so none was compared.", "r²SCAN can choose the wrong magnetic order, or give one to a crystal that really has none."], "caution": "Some of these results are doubtful; see the notes after them.", "values": {"formation_energy_eV_per_atom": -0.886, "energy_above_hull_meV_per_atom": 0, "cohesive_energy_eV_per_atom": 4.7, "band_gap_eV": 0.08, "gap_is_direct": false, "least_direct_gap_eV": 0.14, "density_g_per_cm3": 6.69, "volume_Å3_per_atom": 16.66, "magnetic_order": "antiferromagnetic", "kind_of_order_is_decided_in_this_method": true, "net_moment_μB_per_formula_unit": 0.0, "dimensions_of_bonding": 3, "is_polar": false, "nearest_neighbours_Å": {"Mn–N": 1.92, "Mn–Ge": 2.55, "La–N": 2.73}, "neighbours": {"La": "4 N at 2.73 Å, 3 Ge (1 at 3.17 and 2 at 3.26 Å), 10 Mn (4 at 3.30, 4 at 3.38 and 2 at 3.69 Å) and 4 La (2 at 3.82 and 2 at 3.91 Å)", "Mn": "1 N at 1.92 Å, 3 Ge (2 at 2.55 and 1 at 2.57 Å), 3 Mn (1 at 2.85 and 2 at 2.93 Å) and 4 La (2 at 3.30 and 2 at 3.38 Å)", "Ge": "6 Mn (4 at 2.55 and 2 at 2.57 Å) and 3 La (1 at 3.17 and 2 at 3.26 Å)", "N": "2 Mn at 1.92 Å (180° apart) and 4 La at 2.73 Å [NMn₂La₄ octahedron]"}, "shortest_distances_of_other_pairs_Å": {"Ge–Ge": 3.91}, "lowest_mixture_of_other_formulas": [{"formula": "LaMn2Ge2", "space_group": "I4/mmm", "share_of_atoms": 0.333, "formation_energy_eV_per_atom": -0.653, "structure_is_from": "the Materials Project"}, {"formula": "LaMnN2", "space_group": "Pmmn", "share_of_atoms": 0.267, "formation_energy_eV_per_atom": -1.147, "structure_is_from": "our own calculations"}, {"formula": "La2Mn2Ge2N", "space_group": "C2/m", "share_of_atoms": 0.233, "formation_energy_eV_per_atom": -0.91, "structure_is_from": "Alexandria"}, {"formula": "Mn4N", "space_group": "Pm-3m", "share_of_atoms": 0.167, "formation_energy_eV_per_atom": -0.31, "structure_is_from": "the Materials Project"}], "energy_above_that_mixture_meV_per_atom": -99}, "structure": {"cell": {"a": 3.915, "b": 11.535, "c": 7.377}, "sites": [["La", "4c", 0, 0.4577, 0.25], ["Mn", "8f", 0, 0.1625, 0.0568], ["Ge", "4c", 0, 0.7321, 0.25], ["N", "4a", 0, 0, 0]], "relaxed_in": "r²SCAN", "before_relaxation": {"source": "a calculated one, made by putting other elements into a structure from the Materials Project or the Crystallography Open Database and relaxing it with the learned potential PET-OMat", "space_group": "Cmcm", "cell": {"a": 3.874, "b": 11.003, "c": 7.213}, "sites": [["La", "4c", 0, 0.4551, 0.25], ["Mn", "8f", 0, 0.1629, 0.0588], ["Ge", "4c", 0, 0.7317, 0.25], ["N", "4a", 0, 0, 0]]}}, "notes_on_the_results": {"notes": ["Through its 4 N, La shares edges with 4 La, and corners with 4 La (La–N–La 180°). That count leaves out Mn and Ge.", "The formation energy is relative to double hcp La, antiferromagnetic δ-Mn (lower in r²SCAN than its usual form), diamond Ge and N₂ molecules.", "The relaxed crystal is itself among the listed phases, one from Alexandria.", "The band gap is indirect, from Γ to the zone-boundary point k = (0, 1, 0). The least direct gap lies at the zone-boundary point k = (0, 1, 0). Here k is in the reciprocal axes of the conventional cell.", "Calculated moments can open a gap as narrow as this crystal's in one that is really a metal, as r²SCAN's do in TaSe₂, though a real gap may also be wider."]}, "run_times": {"relaxation_and_ground_state": ["r²SCAN single point, 9 runs (10 atoms, spin-polarised): from 22 s (72 k-points) to 45 s (288 k-points, light settings) on 4 vCPUs, summing to 5.2 min.", "r²SCAN single point, 16 runs (spin-polarised): from 11 s (20 atoms, 150 k-points, light settings) to 36 s (10 atoms, 288 k-points, light settings) on 16 vCPUs, summing to 4.8 min.", "r²SCAN relaxation, 2 runs (10 atoms, 240 k-points, spin-polarised): 26 s (2 steps) and 98 s (7 steps) on 4 vCPUs.", "r²SCAN relaxation, 2 runs (10 atoms, spin-polarised): 16 s (240 k-points, 2 steps) and 17 s (120 k-points, 6 steps) on 16 vCPUs (AMD EPYC).", "r²SCAN single point with band energies, 2 runs (10 atoms, 540 k-points, spin-polarised): 25 s (bands at 8 k-points) and 49 s (bands at 244 k-points) on 16 vCPUs (AMD EPYC).", "Together these used 2.2 vCPU-hours."]}}